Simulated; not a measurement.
{"formula": "AuIn2Se", "space_group": "Cmc2_1", "property": "orbital make-up of the electronic states", "method": {"name": "r²SCAN+rVV10, with Löwdin's projections of the states", "program": "our DFT code", "known_error": "In our tests on 61 crystals, our DFT code and VASP agreed within 0.05 eV on a centre and 1 point on a share nine times in ten, but another choice of orbitals often changes a share by 10 to 60% of itself, and typically moves a centre by 0.1 eV, or by 0.3 for an early metal's d and 0.7 for a metal's p."}, "notes": ["Our DFT code projects the states on free atoms' orbitals, made orthogonal by Löwdin's method, and our own script averages over energy, so counts and shares are approximate.", "A shell's centre is the mean energy of the middle 80% of its filled states, over all its element's atoms, and its marks are the means around their 10% and 90% points. Its count includes its share of the bonds, so a formally empty shell has one too.", "Energies are from the Fermi level, and states are counted down to −12 eV, or −17 for In 5s, In 5p and Se 4p. A shell may have gaps between its marks, so its centre is a mean and needn't be a level. Weight in a distant band can pull a mark far out, and the centre too.", "Densities of states are of both spins, and are converged to about 5%, except beside narrow peaks and in dips. Those at the Fermi level are averaged over about 0.1 eV, so beside a steep edge they take in its tail.", "The rest of the states lies in shells that aren't named, such as most elements' outer s, or in no orbital, as between the atoms. Most metals' empty p shells aren't projected on, so their neighbours' counts and shares take in part of that weight.", "These states are calculated without spin–orbit coupling, which would split Au 5d, In 5p and Se 4p."], "structure": {"cell": {"a": 4.131, "b": 18.036, "c": 5.512}, "sites": [["Au", "4a", 0, 0.0234, 0], ["In", "4a", 0, 0.1633, 0.1639], ["In", "4a", 0, 0.4385, 0.2003], ["Se", "4a", 0, 0.3059, 0.978]], "relaxed_in": "r²SCAN+rVV10", "starting_structure": "a calculated one from the Alexandria database"}, "values": {"filled_shells": {"Au 5d": {"electrons_per_atom": 9.6, "centre_eV": -4.97, "lower_mark_eV": -6.2, "upper_mark_eV": -3.7}, "In 5s": {"electrons_per_atom": 1.3, "centre_eV": -5.16, "lower_mark_eV": -8.6, "upper_mark_eV": -0.9}, "In 5p": {"electrons_per_atom": 1.7, "centre_eV": null, "lower_mark_eV": null, "upper_mark_eV": -0.7}, "Se 4p": {"electrons_per_atom": 4.5, "centre_eV": -3.59, "lower_mark_eV": -6.2, "upper_mark_eV": -1.6}}, "states_at_the_fermi_level_per_eV_per_atom": 0.15, "mean_states_per_eV_per_atom_in_ranges_from_the_fermi_level": {"−1.5 to 0 eV": 0.35, "−0.3 to 0 eV": 0.2, "0 to 0.3 eV": 0.13, "0 to 1.5 eV": 0.24}, "shares_at_the_fermi_level_percent": {"In 5p": 48, "In 5s": 22, "Se 4p": 11, "Au 5d": 8, "the rest": 11}, "states_at_the_fermi_level_per_eV_per_atom_of_its_element": {"Au 5d": 0.049, "In 5s": 0.066, "In 5p": 0.14, "Se 4p": 0.066}}, "ground_state": {"method": "r²SCAN+rVV10", "program": "our DFT code", "energy_above_hull_meV_per_atom": 53, "magnetic_order": "none"}, "notes_on_the_results": {"notes": ["Part of In 5p lies far down, among the s bands, which pull its lower mark down to −10.5 eV, and can pull its centre too, which comes out at −3.86 eV, so neither is given as a value.", "Within 1.5 eV of the Fermi level the density of states, per eV and atom and averaged over about 0.1 eV, is highest (0.50) at −1.15 eV. It stays above half of that from −1.83 to −0.23 eV, which reaches beyond those 1.5 eV. Within 1.5 eV of the Fermi level it is lowest (0.13) at +0.15 eV."]}, "run_times": {"this_property": ["Our DFT code, r²SCAN+rVV10 single point with density of states (8 atoms, 567 k-points, 3,072-point k-mesh for the density of states): 74 s on 16 vCPUs (AMD EPYC)."]}}